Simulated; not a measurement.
{"formula": "Al(TeO3)F", "space_group": "P2_1/c", "property": "large polarons", "method": {"name": "r²SCAN, by Fröhlich's model and Feynman's solution of it, from the band masses, the Born charges and the vibrations at Γ", "program": "dft", "known_error": "In our tests on six simple semiconductors and halides, the electrons' coupling lay within 20% of the value that follows from measurements in five (listed by Devreese, arXiv:cond-mat/0004497) and was half of it in CuCl (whose measured phonon we took from memory), and holes, edges of d or f bands and compounds of Pb, Bi or Po weren't tested."}, "notes": ["Spin–orbit coupling is left out. Where an edge is made of the levels of Te, other than s levels, it can change that carrier's mass severalfold, and the other values change with the mass.", "Masses are in electron masses, at the polar phonons' energy from each band edge, and α is the Fröhlich coupling. The model leaves out short-range forces, which can trap a carrier whatever its α.", "Here k is in the reciprocal vectors of the cell that is given.", "The remaining notes are on the crystal's structure and ground state.", "The gap in r²SCAN is typically 20 to 30% too narrow, by our tests.", "With spin–orbit coupling a gap in r²SCAN is usually too narrow, so it needn't be nearer the real one than the gap without."], "values": {"electron_frohlich_coupling": null, "electron_polaron_binding_meV": null, "electron_polaron_mass_m_e": null, "hole_frohlich_coupling": 4.16, "hole_polaron_binding_meV": 312, "hole_polaron_mass_m_e": null, "mean_longitudinal_polar_phonon_meV": 71}, "structure": {"cell": {"a": 5.051, "b": 4.874, "c": 12.365, "beta": 106.39}, "sites": [["Al", "4e", 0.1043, 0.2466, 0.0669], ["Te", "4e", 0.3225, 0.1925, 0.8316], ["O", "4e", 0.0752, 0.0758, 0.696], ["O", "4e", 0.1102, 0.0627, 0.9296], ["O", "4e", 0.4507, 0.1245, 0.1504], ["F", "4e", 0.226, 0.5596, 0.0105]], "relaxed_in": "r²SCAN", "starting_structure": "a guess, made by putting other elements into another crystal's structure, and relaxing or resizing it with learned potentials"}, "ground_state": {"method": "r²SCAN", "program": "dft", "energy_above_hull_meV_per_atom": 0, "magnetic_order": "none"}, "notes_on_the_results": {"notes": ["ε∞ is 3.55 and ε₀ is 9.74, and 1/ε∞ − 1/ε₀, as a mean over directions, is 0.178. The longitudinal polar modes that screen most lie between 35 and 103 meV.", "Electrons, at a point near k = (0, 0.39, 0): the conductivity mass is 2.3, and α uses ⟨√m⟩² = 2.7. Summed over the polar modes, α is 4.22, and with a mean phonon of 70 meV the length √(ħ/2mω) is 4.5 Å. The polaron is bound by 315 meV, and its mass is 7.4. With the band's anisotropy, the coupling adds to the polaron's mass, to first order, as α = 4.81 would in a round band. By direction and band, the masses run from about 1.6 to 13 or more, so one mass stands for them only roughly. So heavy a carrier, with so short a length, may really be a small polaron, which this model doesn't describe. The band is no ellipsoid, and by a rough estimate its warping could change the polaron's mass by over a fifth. None of these numbers for the electrons counts as a value, since in some directions their band turns back short of the energy at which its mass is fitted, so that the fitted masses jump from one direction to the next, and since in r²SCAN another valley at a point near k = (0.2, 0, 0.08), or a flat stretch of the band, lies within 0.05 eV of their edge, and the model leaves that out.", "Holes, at a point near k = (0, 0.44, 0): the conductivity mass is 2.0, and α uses ⟨√m⟩² = 2.6. Summed over the polar modes, α is 4.16, and with a mean phonon of 71 meV the length √(ħ/2mω) is 4.5 Å. The polaron is bound by 312 meV, and its mass is 6.0. So heavy a carrier, with so short a length, may really be a small polaron, which this model doesn't describe. By another interpolation of the bands, summed over the whole zone with any other valleys, the conductivity mass is about 1.8 instead, so the polaron's mass counts as no value.", "Each band within 0.12 eV of an edge is calculated out to 0.4 Å⁻¹ from it, and interpolated smoothly between the calculated directions. The conductivity mass is from the carriers' mean squared speed in those bands, by Boltzmann's weights. Their kT is set to two fifths of the phonons' energy, so that a parabolic band's current would be carried at that energy.", "For the coupling and the range of masses, a band is taken as a parabola in each direction, which understates α and the polaron's mass where it flattens further out. Where it doesn't reach the phonons' energy, the parabola is fitted where it comes nearest to that, and is rough. In the coupling, a split-off band counts by its Boltzmann factor at 300 K, or is left out if it's over 0.04 eV away and flat in some direction. A polaron's mass is the conductivity mass times the factor that Feynman's whole solution gives for the ellipsoid that best fits its band."]}, "run_times": {"this_property": ["r²SCAN DFPT Γ-point phonons, permittivity and Born charges with their ground state (24 atoms, 32 k-points, further k-points of its own for the field's response): 53 s on 16 vCPUs (Intel Xeon).", "r²SCAN single point with band energies, 2 runs (24 atoms, 32 k-points): 13 s (bands at 197 k-points) and 20 s (bands at 196 k-points) on 16 vCPUs.", "r²SCAN single point with band energies, 2 runs (24 atoms, 32 k-points): 8 s (bands at 1 k-point) and 9 s (bands at 10 k-points) on 4 vCPUs (AMD EPYC).", "Together these used 24 vCPU-minutes."]}}